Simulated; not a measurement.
{"series": "Capture at the (+2/+1) level of Sn_In in crystalline InGaZnO₄, with Ga and Zn ordered in rows, alone and with a neighbouring defect", "what_changes": "the neighbour", "about": "These values are gathered from the members' own records, and the series may have further members that aren't given here. A pair of members is compared in the methods that have both. The methods disagree on it if two put it in opposite orders, each by more than any stated margin, and it's otherwise too close to tell if one is within that margin. Signs are counted likewise. A percentage is null where the mean size is within the margin. Agreement between methods doesn't show that they're right.", "quantities": [{"quantity": "the level above the valence band, in eV", "methods_and_checks": ["DFT, in supercells of 120 to 224 sites, with the screened hybrid HSE06, r²SCAN with 1/ε∞ of exact exchange (DD-r²SCAN), the middle-range hybrid HISS and plain r²SCAN. Each has its own band edges and its own curves, along the line between the two charges' minima. A small v is a vacancy. HSE06's levels passed their lab check, missing 55 measured ones, mostly in Si, Ge and GaN, by 0.13 eV on average (10% of the gap), while HISS's and r²SCAN's failed it. HSE06's differences within a host missed by 0.14 eV, nearly their own mean size, its only three in oxides were about 0.4 eV too shallow, and no gate oxide or silicon nitride was checked."], "members": [{"member": "Sn_In–v_In", "note": "It lies on site 2 of In's 2 kinds (6 O at a mean 2.19 Å in the crystal) and site 2 of In's 2 kinds (6 O at a mean 2.19 Å in the crystal). Its own record has further notes. The search for starts, in HSE06 or r²SCAN, met a state well under its own lowest Sn_In–v_In(+2), at this charge or another, in which the host had rearranged further or another defect had formed. That state wasn't taken as a start.", "DD-r²SCAN": 1.22, "HISS": 1.15}, {"member": "Sn_In–v_O", "note": "It lies on site 2 of In's 2 kinds (6 O at a mean 2.19 Å in the crystal) and site 4 of O's 4 kinds (3 In and 1 Zn at a mean 2.12 Å in the crystal). +2 is never the stable charge. Its own record has further notes.", "HSE06": 1.95, "DD-r²SCAN": 2.59, "HISS": 2.6, "r²SCAN": 1.0}, {"member": "Li_Zn–Sn_In", "note": "It lies on site 1 of In's 2 kinds (6 O at a mean 2.19 Å in the crystal). Its own record has further notes. Its +1 is a form that was reached from a neighbouring charge, 0.17 eV (6% of the gap) under the search's, and other members may have such a form uncounted. It's outside the gap in HSE06.", "HSE06": -0.04, "DD-r²SCAN": 0.58}, {"member": "N_O–Sn_In", "note": "It lies on site 1 of In's 2 kinds (6 O at a mean 2.19 Å in the crystal) and site 4 of O's 4 kinds (3 In and 1 Zn at a mean 2.12 Å in the crystal). +2 is never the stable charge. Its own record has further notes. It's outside the gap in r²SCAN.", "HSE06": 0.38, "DD-r²SCAN": 0.99, "HISS": 0.95, "r²SCAN": -0.36}]}, {"quantity": "the mean of the two charges' relaxation energies, in eV", "methods_and_checks": ["DFT, in supercells of 120 to 224 sites, with the screened hybrid HSE06, r²SCAN with 1/ε∞ of exact exchange (DD-r²SCAN), the middle-range hybrid HISS and plain r²SCAN. Each has its own band edges and its own curves, along the line between the two charges' minima. A small v is a vacancy. These missed their lab check: 20 in HSE06, mostly in GaN, were too large by 0.17 eV on average (53% of their mean), as an offset and not a factor, though changes within a host were good to 28%."], "members": [{"member": "Sn_In–v_In", "note": "It lies on site 2 of In's 2 kinds (6 O at a mean 2.19 Å in the crystal) and site 2 of In's 2 kinds (6 O at a mean 2.19 Å in the crystal). Its own record has further notes. HSE06's rests on an extended curve.", "HSE06": 1.14, "DD-r²SCAN": 1.25, "HISS": 1.33}, {"member": "Sn_In–v_O", "note": "It lies on site 2 of In's 2 kinds (6 O at a mean 2.19 Å in the crystal) and site 4 of O's 4 kinds (3 In and 1 Zn at a mean 2.12 Å in the crystal). +2 is never the stable charge. Its own record has further notes.", "HSE06": 0.97, "DD-r²SCAN": 1.04, "HISS": 1.14, "r²SCAN": 0.85}, {"member": "Li_Zn–Sn_In", "note": "It lies on site 1 of In's 2 kinds (6 O at a mean 2.19 Å in the crystal). Its own record has further notes. Its +1 is a form that was reached from a neighbouring charge, 0.17 eV (6% of the gap) under the search's, and other members may have such a form uncounted. HSE06's, DD-r²SCAN's and HISS's rest on an extended curve.", "HSE06": 1.04, "DD-r²SCAN": 1.19, "HISS": 1.3}, {"member": "N_O–Sn_In", "note": "It lies on site 1 of In's 2 kinds (6 O at a mean 2.19 Å in the crystal) and site 4 of O's 4 kinds (3 In and 1 Zn at a mean 2.12 Å in the crystal). +2 is never the stable charge. Its own record has further notes. r²SCAN's rests on an extended curve.", "HSE06": 0.91, "DD-r²SCAN": 1.07, "HISS": 1.2}]}, {"quantity": "the classical barrier to capturing an electron, in eV, where the level is in the gap and the curves give one under 2.5", "methods_and_checks": ["DFT, in supercells of 120 to 224 sites, with the screened hybrid HSE06, r²SCAN with 1/ε∞ of exact exchange (DD-r²SCAN), the middle-range hybrid HISS and plain r²SCAN. Each has its own band edges and its own curves, along the line between the two charges' minima. A small v is a vacancy. These missed their lab check: half of 16 in HSE06 were 0.12 to 2.3 eV where the measured activation energy is under 0.09, so a high one doesn't show that the real capture is slow."], "members": [{"member": "Sn_In–v_In", "note": "It lies on site 2 of In's 2 kinds (6 O at a mean 2.19 Å in the crystal) and site 2 of In's 2 kinds (6 O at a mean 2.19 Å in the crystal). Its own record has further notes. HSE06's and DD-r²SCAN's rest on an extended curve."}, {"member": "Sn_In–v_O", "note": "It lies on site 2 of In's 2 kinds (6 O at a mean 2.19 Å in the crystal) and site 4 of O's 4 kinds (3 In and 1 Zn at a mean 2.12 Å in the crystal). +2 is never the stable charge. Its own record has further notes. HSE06's rests on an extended curve.", "HSE06": 0.01, "HISS": 0.05, "r²SCAN": 0.0}, {"member": "Li_Zn–Sn_In", "note": "It lies on site 1 of In's 2 kinds (6 O at a mean 2.19 Å in the crystal). Its own record has further notes. Its +1 is a form that was reached from a neighbouring charge, 0.17 eV (6% of the gap) under the search's, and other members may have such a form uncounted. DD-r²SCAN's and HISS's rest on an extended curve."}, {"member": "N_O–Sn_In", "note": "It lies on site 1 of In's 2 kinds (6 O at a mean 2.19 Å in the crystal) and site 4 of O's 4 kinds (3 In and 1 Zn at a mean 2.12 Å in the crystal). +2 is never the stable charge. Its own record has further notes. HSE06's, DD-r²SCAN's and HISS's rest on an extended curve."}]}, {"quantity": "the classical barrier to capturing a hole, in eV, where the level is in the gap and the curves give one under 2.5", "methods_and_checks": ["DFT, in supercells of 120 to 224 sites, with the screened hybrid HSE06, r²SCAN with 1/ε∞ of exact exchange (DD-r²SCAN), the middle-range hybrid HISS and plain r²SCAN. Each has its own band edges and its own curves, along the line between the two charges' minima. A small v is a vacancy. These missed their lab check: half of 16 in HSE06 were 0.12 to 2.3 eV where the measured activation energy is under 0.09, so a high one doesn't show that the real capture is slow."], "members": [{"member": "Sn_In–v_In", "note": "It lies on site 2 of In's 2 kinds (6 O at a mean 2.19 Å in the crystal) and site 2 of In's 2 kinds (6 O at a mean 2.19 Å in the crystal). Its own record has further notes. HSE06's rests on an extended curve.", "HSE06": 0.07, "DD-r²SCAN": 0.0, "HISS": 0.0}, {"member": "Sn_In–v_O", "note": "It lies on site 2 of In's 2 kinds (6 O at a mean 2.19 Å in the crystal) and site 4 of O's 4 kinds (3 In and 1 Zn at a mean 2.12 Å in the crystal). +2 is never the stable charge. Its own record has further notes. r²SCAN's rests on an extended curve.", "r²SCAN": 0.0}, {"member": "Li_Zn–Sn_In", "note": "It lies on site 1 of In's 2 kinds (6 O at a mean 2.19 Å in the crystal). Its own record has further notes. Its +1 is a form that was reached from a neighbouring charge, 0.17 eV (6% of the gap) under the search's, and other members may have such a form uncounted. DD-r²SCAN's rests on an extended curve.", "DD-r²SCAN": 0.07}, {"member": "N_O–Sn_In", "note": "It lies on site 1 of In's 2 kinds (6 O at a mean 2.19 Å in the crystal) and site 4 of O's 4 kinds (3 In and 1 Zn at a mean 2.12 Å in the crystal). +2 is never the stable charge. Its own record has further notes. DD-r²SCAN's rests on an extended curve.", "HSE06": 0.07, "DD-r²SCAN": 0.0, "HISS": 0.0}]}]}